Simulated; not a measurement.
{"film": "amorphous GeSe₂", "guest": "Hf", "charge": "0", "method": "Plane-wave PAW DFT in our DFT code, at Γ, in fixed periodic cells with one added atom of the guest. Many starts were proposed by a learned potential, and r²SCAN found every structure here, with a cutoff of 330 eV, coarse grids and a held total spin. Energies are single points at those structures, with a free spin and the program's search for lower electronic states, in r²SCAN, r²SCAN+rVV10 and PBEsol at 570 eV, and in HSE06 and DD-PBE0 at 510 eV. (The cutoffs are smooth, and the program's warnings quote their upper ends, 10% higher.) Another method may prefer another site, spin or path than r²SCAN's. DD-PBE0 is PBE0 with 1/ε∞ of exact exchange, here 0.18. A full shell with a wide gap was tested for a magnetic state only in r²SCAN. There is no spin–orbit coupling, and no thermal or zero-point term. A cell's highest filled and lowest empty Kohn–Sham levels are given where they lie at the guest, shifted for its images, which can put them outside the gap.", "cells": "The film is modelled by 6 periodic cells, with no surface, which were chosen from 10 for a low energy and a wide gap. First a learned NEP potential quenched them from the melt at a median rate of about 0.5 K/ps under 0.3 GPa, and the learned PET-MAD-S 1.6 annealed those. r²SCAN, in an earlier build of our DFT code, then aged each by keeping whichever of over 100 local disturbances lowered it, and r²SCAN+rVV10 relaxed it to zero stress. This record uses 3 of them. ", "check_against_measurements": "This film and charge haven't been checked. In the method's main check, which it missed, singly charged ions' barriers in SiO₂ and As₂Se₃ were about a quarter too low. Six looser comparisons were from 56% too low to 31% too high, and four disputed or doubtful measurements were missed by factors of 2 to 9.", "known_errors": "Cells' barriers scatter by a median 21% of their mean. A missed chain leaves a barrier too high, and a missed site too low. Searched twice as hard from another seed, 11 barriers under 2.8 eV moved by a mean of 7% (37% at worst). Higher ones are usually too high: 11 moved by a mean of 12% (39% at worst), mostly downwards. The RPA, at r²SCAN's structures, differed from 113 full shells' barriers by a mean of 4%, and VASP's r²SCAN from 14 barriers by 1%. In cells four times as large, 9 barriers at charge +1 moved by a mean of 1.4%, and 3 other saddles weren't found again. Real films have rarer and deeper traps, and other defects, than a few small cells do.", "film_alone": {"atoms_in_a_cell": {"Ge": 34, "Se": 68}, "density_g_per_cm3": 4.15, "r²SCAN_permittivity_at_Γ_as_a_median_of_three_cells": {"static": 7.86, "optical": 5.7}, "flaws_summed_over_these_cells": {"Ge with 2 bonds": 5, "Ge with 3 bonds": 3, "Se with 3 bonds": 4, "Se with 1 bonds": 1}}, "definitions": "A cell's barrier is the highest top on the lowest chain of hops found that takes the guest from its lowest site to a site at least 10 Å away, and counts from the lowest site. The search, in r²SCAN, pulled the guest from the low sites in many directions, ran elastic bands between some of them, converged the saddles that mattered, and relaxed to both sides of each. The other methods were run only at the first site and r²SCAN's one or two highest tops, so they can miss their own highest. It's that atom's own barrier, with no field and no other defect. The charge is the whole cell's, and the barrier has no correction for its images. The film's strain energy is that of its atoms as they stand, with the guest taken away, over the untouched film. Its lasting change compares the last site with the first, each emptied and relaxed. Two of the film's atoms count as bonded up to 0.33 Å over their covalent radii's sum, unless both are Si, Ge, B or P and they share two or more N, O or C neighbours. A bond is listed as broken or made only if their distance also changes by over 0.5 Å, and a metal's contacts with metals, Si or Ge aren't listed.", "this_charge's_mean_energy_over_the_stablest_at_mid-gap_eV": {"r²SCAN": 0.0, "HSE06": 0.0}, "methods_spread_percent_of_r²SCAN's": 20, "methods_agree_on_the_cells'_order": true, "by_cell": {"cell 1": {"search": "7 paths that a learned potential proposed, 304 pulls (121 of them drawing together atoms of the film that had lost a bond) and 8 bands met 205 sites and 51 converged saddles, in 19,983 force calls, of which the last 3,878 gained little or nothing.", "r²SCAN": {"lowest_site": {"film's_bonds_changed": {"broken": {"Ge–Se": 1, "Se–Se": 1}}, "neighbours_Å": "Se 2.61, Se 2.63, Se 2.68, Se 2.76, Se 2.92, Se 2.95, Se 2.96", "guest's_Bader_charge_e": 2.04, "cell's_moment_μB": 0, "film's_strain_energy_eV": 4.45, "atoms_within_3.6_Å_of_the_guest_xyz": "Se -2.34 -0.75 -0.89; Se 0.39 1.40 -2.19; Se 2.31 -1.11 -0.78; Se 1.12 2.39 0.80; Se -1.81 0.84 2.13; Se 1.37 -0.53 2.56; Se -0.31 -2.89 0.57; Ge 1.93 -2.38 1.13"}, "highest_top": {"distance_from_the_lowest_site_Å": 9.7, "film's_bonds_changed_since_then": {"broken": {"Ge–Se": 4}, "made": {"Ge–Se": 4, "Se–Se": 1}}, "neighbours_Å": "Se 2.55, Se 2.67, Se 2.71, Ge 2.78, Se 2.78, Se 2.80", "guest's_Bader_charge_e": 1.99, "cell's_moment_μB": 0, "film's_strain_energy_eV": 4.96, "atoms_within_3.6_Å_of_the_guest_xyz": "Se -1.97 -1.17 1.13; Se 0.19 -1.69 2.06; Se -0.35 2.38 -1.25; Ge -0.07 2.03 1.91; Se -0.68 -0.86 -2.56; Se 2.65 0.05 -0.91; Ge 0.34 1.29 -3.20"}, "hops": [{"top_eV": 1.86, "neighbours_at_the_top_Å": "Se 2.54, Se 2.72, Se 2.75, Se 2.78, Se 2.85, Se 2.85, Se 2.97", "next_site_eV": 0.07, "neighbours_there_Å": "Se 2.44, Se 2.56, Se 2.59, Se 2.61, Se 3.33, Se 3.48", "guest_moves_Å": 3.2, "film's_largest_move_Å": 2.2, "lesser_sites_passed": 3}, {"top_eV": 2.0, "neighbours_at_the_top_Å": "Se 2.44, Se 2.52, Se 2.58, Se 2.74, Se 2.88, Ge 3.12", "next_site_eV": 0.67, "neighbours_there_Å": "Se 2.56, Se 2.58, Se 2.60, Se 2.61, Se 2.78", "guest_moves_Å": 3.4, "film's_largest_move_Å": 1.6, "lesser_sites_passed": 2}, {"top_eV": 1.7, "top_is": "the highest point of a pull or a band, as no saddle converged", "neighbours_at_the_top_Å": "Se 2.55, Se 2.61, Se 2.61, Se 2.75, Se 2.85, Se 3.09", "next_site_eV": 0.75, "neighbours_there_Å": "Se 2.58, Se 2.59, Se 2.67, Se 2.69, Se 2.71, Se 2.96, Ge 3.16", "guest_moves_Å": 0.5, "film's_largest_move_Å": 1.8}, {"top_eV": 1.86, "neighbours_at_the_top_Å": "Se 2.58, Se 2.61, Se 2.63, Se 2.83, Se 2.96, Ge 3.03, Se 3.08", "next_site_eV": 1.38, "neighbours_there_Å": "Se 2.56, Se 2.60, Ge 2.77, Se 2.79, Se 2.82, Se 2.83, Se 2.94", "guest_moves_Å": 3.4, "film's_largest_move_Å": 2.8, "lesser_sites_passed": 2}, {"top_eV": 1.63, "neighbours_at_the_top_Å": "Se 2.58, Se 2.60, Ge 2.74, Se 2.90, Se 2.93, Se 2.93, Se 2.98, Se 3.53", "next_site_eV": 1.28, "neighbours_there_Å": "Se 2.67, Se 2.68, Se 2.71, Ge 2.76, Se 2.83, Se 2.84, Se 2.99, Ge 3.17", "guest_moves_Å": 0.4, "film's_largest_move_Å": 2.3, "lesser_sites_passed": 3}, {"top_eV": 2.04, "neighbours_at_the_top_Å": "Se 2.55, Se 2.67, Se 2.71, Ge 2.78, Se 2.78, Se 2.80", "next_site_eV": 1.82, "neighbours_there_Å": "Se 2.55, Se 2.69, Se 2.76, Se 2.78, Ge 2.79, Se 2.94, Se 2.97", "guest_moves_Å": 1.6, "film's_largest_move_Å": 1.2, "lesser_sites_passed": 2}], "film's_bonds_changed_at_the_end": {"broken": {"Ge–Se": 5}, "made": {"Ge–Se": 4, "Se–Se": 1}}, "lasting_change_in_the_film_eV": 3.29}}, "cell 2": {"search": "4 paths that a learned potential proposed, 211 pulls (83 of them drawing together atoms of the film that had lost a bond) and 6 bands met 222 sites and 27 converged saddles, in 17,159 force calls, of which the last 4,522 gained little or nothing.", "r²SCAN": {"lowest_site": {"film's_bonds_changed": {"broken": {"Ge–Se": 3}, "made": {"Ge–Se": 1}}, "neighbours_Å": "Se 2.58, Se 2.60, Se 2.63, Se 2.73, Se 2.75, Se 2.92, Ge 3.14", "guest's_Bader_charge_e": 2.03, "cell's_moment_μB": 0, "highest_filled_level": {"share_on_the_guest": 0.02}, "film's_strain_energy_eV": 4.12, "atoms_within_3.6_Å_of_the_guest_xyz": "Se 0.57 -1.68 -1.87; Se 0.31 -1.83 1.82; Se 2.12 1.43 -0.60; Se -1.32 1.72 -1.65; Se -2.61 -0.87 -0.13; Se -0.45 2.38 1.65; Ge -1.58 -0.61 -2.65; Ge -1.61 -2.77 0.84; Ge 2.26 0.08 -2.77"}, "highest_top": {"distance_from_the_lowest_site_Å": 5.8, "film's_bonds_changed_since_then": {"broken": {"Ge–Se": 4}, "made": {"Ge–Se": 3, "Ge–Ge": 1}}, "neighbours_Å": "Se 2.48, Se 2.53, Ge 2.76, Se 2.84, Se 2.85", "guest's_Bader_charge_e": 1.98, "cell's_moment_μB": 0, "lowest_empty_level": {"share_on_the_guest": 0.33}, "film's_strain_energy_eV": 5.53, "atoms_within_3.6_Å_of_the_guest_xyz": "Se 2.15 0.85 0.90; Se -1.24 -1.95 1.03; Ge -0.19 -0.46 -2.72; Se -0.90 1.83 1.98; Se -0.30 2.08 -1.92"}, "hops": [{"top_eV": 2.11, "top_is": "the highest point of a pull or a band, as no saddle converged", "neighbours_at_the_top_Å": "Se 2.46, Se 2.59, Se 2.75, Se 2.80, Se 2.85, Se 3.10", "next_site_eV": 0.89, "neighbours_there_Å": "Se 2.49, Se 2.55, Se 2.60, Se 2.87, Se 2.88, Se 2.90, Ge 3.08", "guest_moves_Å": 2.9, "film's_largest_move_Å": 1.2, "lesser_sites_passed": 1}, {"top_eV": 2.64, "top_is": "the highest point of a pull or a band, as no saddle converged", "neighbours_at_the_top_Å": "Se 2.46, Se 2.69, Se 2.69, Se 2.84, Se 2.99, Se 3.05", "next_site_eV": 0.81, "neighbours_there_Å": "Se 2.59, Se 2.63, Se 2.67, Se 2.78, Ge 2.81, Se 2.92, Se 2.95", "guest_moves_Å": 3.5, "film's_largest_move_Å": 2.0, "lesser_sites_passed": 5}, {"top_eV": 2.73, "top_is": "the highest point of a pull or a band, as no saddle converged", "neighbours_at_the_top_Å": "Se 2.48, Se 2.53, Ge 2.76, Se 2.84, Se 2.85", "next_site_eV": 1.6, "neighbours_there_Å": "Se 2.61, Se 2.63, Se 2.65, Ge 2.74, Se 2.86, Se 2.94, Se 3.05", "guest_moves_Å": 2.8, "film's_largest_move_Å": 1.2}, {"top_eV": 2.49, "neighbours_at_the_top_Å": "Se 2.57, Se 2.61, Se 2.64, Se 2.78, Se 2.81, Ge 2.81", "next_site_eV": 1.44, "neighbours_there_Å": "Se 2.56, Se 2.59, Se 2.60, Se 2.77, Ge 2.79, Ge 2.90, Se 2.97", "guest_moves_Å": 1.5, "film's_largest_move_Å": 2.4, "lesser_sites_passed": 3}, {"top_eV": 2.61, "top_is": "the highest point of a pull or a band, as no saddle converged", "neighbours_at_the_top_Å": "Se 2.53, Se 2.58, Se 2.64, Se 2.65, Se 2.80, Ge 2.82, Se 3.37", "next_site_eV": 1.71, "neighbours_there_Å": "Se 2.63, Se 2.66, Se 2.70, Se 2.75, Se 2.76, Ge 2.80, Se 2.85, Ge 2.94", "guest_moves_Å": 1.1, "film's_largest_move_Å": 1.4}, {"top_eV": 2.41, "neighbours_at_the_top_Å": "Se 2.45, Se 2.59, Se 2.61, Se 2.73, Se 2.75, Ge 2.85", "next_site_eV": 2.32, "neighbours_there_Å": "Se 2.46, Se 2.59, Se 2.62, Se 2.73, Se 2.79, Ge 2.83, Se 3.11", "guest_moves_Å": 1.6, "film's_largest_move_Å": 1.6}], "film's_bonds_changed_at_the_end": {"broken": {"Ge–Se": 4, "Se–Se": 1}, "made": {"Ge–Ge": 1, "Ge–Se": 3, "Se–Se": 1}}, "lasting_change_in_the_film_eV": -0.4}}, "cell 3": {"search": "218 pulls (66 of them drawing together atoms of the film that had lost a bond) and 6 bands met 199 sites and 14 converged saddles, in 17,030 force calls, of which the last 7,928 gained little or nothing.", "r²SCAN": {"lowest_site": {"film's_bonds_changed": {"broken": {"Ge–Se": 4, "Se–Se": 1}, "made": {"Ge–Se": 3}}, "neighbours_Å": "Se 2.60, Se 2.60, Se 2.65, Se 2.65, Se 2.84, Se 2.92", "guest's_Bader_charge_e": 2.09, "cell's_moment_μB": 0, "film's_strain_energy_eV": 3.79, "atoms_within_3.6_Å_of_the_guest_xyz": "Se -0.68 0.35 2.48; Se 1.46 -2.15 -0.19; Se 1.80 1.87 0.54; Se -2.05 -1.49 -0.76; Se 0.62 0.53 -2.72; Se -1.83 2.14 -0.75; Ge -1.81 2.24 1.67; Ge 1.77 -1.58 -2.44; Ge 1.91 2.32 -1.69"}, "highest_top": {"distance_from_the_lowest_site_Å": 5.0, "film's_bonds_changed_since_then": {"broken": {"Ge–Se": 5}, "made": {"Ge–Se": 4, "Ge–Ge": 1, "Se–Se": 1}}, "neighbours_Å": "Se 2.60, Ge 2.62, Se 2.69, Se 2.72, Se 2.79, Se 2.81, Se 3.16", "guest's_Bader_charge_e": 1.97, "cell's_moment_μB": 0, "film's_strain_energy_eV": 6.11, "atoms_within_3.6_Å_of_the_guest_xyz": "Se 1.33 -1.75 1.39; Ge -1.43 2.19 0.07; Se 0.42 -0.29 -2.64; Se -1.92 -1.85 -0.58; Se 0.98 2.36 -1.15; Se 0.59 2.23 1.62; Se -2.13 0.04 2.34; Ge -0.05 -3.23 0.24"}, "hops": [{"top_eV": 0.65, "neighbours_at_the_top_Å": "Se 2.61, Se 2.62, Se 2.63, Se 2.65, Se 2.85, Se 2.90", "next_site_eV": 0.41, "neighbours_there_Å": "Se 2.61, Se 2.63, Se 2.63, Se 2.67, Se 2.82, Se 2.89", "guest_moves_Å": 0.2, "film's_largest_move_Å": 2.1, "lesser_sites_passed": 2}, {"top_eV": 3.23, "neighbours_at_the_top_Å": "Se 2.52, Se 2.63, Se 2.63, Se 2.70, Ge 3.00, Se 3.04, Ge 3.04, Ge 3.12", "next_site_eV": 2.82, "neighbours_there_Å": "Se 2.55, Se 2.56, Se 2.65, Se 2.70, Ge 2.78", "guest_moves_Å": 3.9, "film's_largest_move_Å": 2.0, "lesser_sites_passed": 4}, {"top_eV": 3.52, "neighbours_at_the_top_Å": "Se 2.60, Ge 2.62, Se 2.69, Se 2.72, Se 2.79, Se 2.81, Se 3.16", "next_site_eV": 2.51, "neighbours_there_Å": "Se 2.50, Se 2.53, Se 2.55, Se 2.75, Ge 2.88", "guest_moves_Å": 2.6, "film's_largest_move_Å": 2.0, "lesser_sites_passed": 2}, {"top_eV": 2.87, "top_is": "the highest point of a pull or a band, as no saddle converged", "neighbours_at_the_top_Å": "Se 2.49, Se 2.51, Se 2.54, Se 2.73", "next_site_eV": 2.48, "neighbours_there_Å": "Se 2.50, Se 2.52, Se 2.58, Se 2.73, Ge 2.94", "guest_moves_Å": 0.1, "film's_largest_move_Å": 0.9}, {"top_eV": 2.89, "neighbours_at_the_top_Å": "Se 2.51, Se 2.53, Se 2.56, Se 2.85, Se 2.85", "next_site_eV": 1.91, "neighbours_there_Å": "Se 2.47, Se 2.51, Se 2.52, Se 2.66", "guest_moves_Å": 1.2, "film's_largest_move_Å": 1.8, "lesser_sites_passed": 3}, {"top_eV": 2.34, "neighbours_at_the_top_Å": "Se 2.46, Se 2.56, Se 2.64, Se 2.77, Se 2.88", "next_site_eV": 2.05, "neighbours_there_Å": "Se 2.54, Se 2.57, Se 2.58, Se 2.73, Se 3.04, Se 3.19", "guest_moves_Å": 2.9, "film's_largest_move_Å": 1.9, "lesser_sites_passed": 1}], "film's_bonds_changed_at_the_end": {"broken": {"Ge–Se": 8}, "made": {"Ge–Se": 7, "Ge–Ge": 1, "Se–Se": 1}}, "lasting_change_in_the_film_eV": 2.19}}}, "doubts": ["Some of these results are doubtful; see the notes after them."], "notes_on_the_results": {"doubts": ["At the lowest site in cell 1, the guest binds to or undoes a flaw of the cell's own (Ge with 2 bonds), which may hold some of the charge, and may be rarer in a real film.", "In cell 1 the guest leaves the film damaged, so a lower way probably exists, which may be a collective one.", "The highest top in cell 2 is the highest point of a pull or a band, as no saddle converged, so it's rough.", "At the lowest site in cell 2, the guest binds to or undoes a flaw of the cell's own (Ge with 3 bonds, Se with 3 bonds), which may hold some of the charge, and may be rarer in a real film.", "At the highest top in cell 3, in PBEsol, a hole lies in the film, or in a new bond between its anions.", "At the lowest site in cell 3, the guest binds to or undoes a flaw of the cell's own (Se with 1 bonds, Se with 3 bonds), which may hold some of the charge, and may be rarer in a real film.", "In cell 3 the guest leaves the film damaged, so a lower way probably exists, which may be a collective one."]}, "run_times": ["further relaxations at one charge, in r²SCAN at the searches' cutoff, in our DFT code, 3 runs (103 atoms): 163 to 170 s each on one H100.", "a stretch of the search for hops, in r²SCAN at the searches' cutoff, in our DFT code, 7 runs (103 atoms): 454 to 1,879 s each on one H100.", "searches for saddles and their ends with a learned potential, and not DFT, 6 runs (103 atoms): 774 to 868 s each on one shared H100.", "saddles from proposed paths, in r²SCAN at the searches' cutoff, in our DFT code, 2 runs (103 atoms): 216 to 298 s each on one H100.", "bands that could complete a lower chain, in r²SCAN at the searches' cutoff, in our DFT code (103 atoms): 41 s on one H100.", "single points in r²SCAN, with the search for lower states, in our DFT code, 12 runs (102 to 103 atoms): 546 to 8,406 s each on 8 vCPUs (AMD EPYC 9755).", "single points in r²SCAN, then r²SCAN+rVV10, then PBEsol, with the search for lower states, in our DFT code, 8 runs (103 atoms): 606 to 858 s each on 8 vCPUs (AMD EPYC 9755).", "single points in HSE06, then DD-PBE0, with the search for lower states, in our DFT code, 8 runs (103 atoms): 51 to 77 s each on one H100.", "relaxations of the film with the guest taken out, in r²SCAN at the searches' cutoff, in our DFT code, 3 runs (102 atoms): 1,029 to 1,599 s each on 4 vCPUs (AMD EPYC 9755)."]}